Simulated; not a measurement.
{"formula": "SrNi2Ir3", "space_group": "P6/mmm", "property": "plasma frequency and Fermi velocity", "method": {"name": "r²SCAN", "program": "The DFT code and BoltzTraP2 26.3.1", "known_error": "In our tests on 28 metals, its plasma frequencies missed the measured ones by 13% in the median and were mostly too high, most of all in the magnets Fe and FeSn, at 1.7 and 2.6 times the measured."}, "notes": ["BoltzTraP2 interpolated the bands from 1105 irreducible k-points. The sums over the Fermi surface are at 300 K, without spin–orbit coupling. The plasma frequency is Drude's, unscreened. All electrons are taken to have one mean free path λ, which isn't calculated. Correlations that make electrons heavier are left out."], "values": {"plasma_frequency_eV": 4.78, "rms_fermi_velocity_1e5_m_per_s": 3.83, "resistivity_times_mean_free_path_1e-16_ohm_m2": 9.13, "lowest_plasma_frequency_eV": 4.11, "highest_plasma_frequency_eV": 5.09, "resistivity_times_mean_free_path_along_best_axis_1e-16_ohm_m2": 8.51, "resistivity_times_mean_free_path_along_worst_axis_1e-16_ohm_m2": 10.7}, "structure": {"cell": {"a": 5.278, "c": 4.028}, "sites": [["Sr", "1a", 0, 0, 0], ["Ni", "2c", "1/3", "2/3", 0], ["Ir", "3g", 0.5, 0, 0.5]], "relaxed_in": "r²SCAN", "starting_structure": "a calculated one from the Open Quantum Materials Database"}, "ground_state": {"method": "r²SCAN", "program": "dft", "energy_above_hull_meV_per_atom": 33, "magnetic_order": "none"}, "notes_on_the_results": {"notes": ["The plasma frequency is 5.09 eV in the ab plane and 4.11 along c, with a root mean square of 4.78. On their own k-mesh, these sums have 0.97 states per eV and atom at the Fermi level.", "The resistivity times λ is 8.51 × 10⁻¹⁶ Ω m² in the ab plane and 10.7 along c, with a harmonic mean of 9.13."]}, "run_times": {"this_property": ["r²SCAN single point with band energies, 5 runs (6 atoms, 640 k-points): from 14 s (bands at 189 k-points) to 29 s (bands at 320 k-points) on 4 vCPUs (AMD EPYC), summing to 1.8 min.", "r²SCAN single point with band energies, 2 runs (6 atoms, 640 k-points): 12 s (bands at 432 k-points) and 15 s (bands at 1,105 k-points) on 16 vCPUs (AMD EPYC).", "BoltzTraP2, band interpolation and Boltzmann transport, 4 runs (6 atoms, 8 bands): from 4 s (84 irreducible k-points) to 19 s (1,105 irreducible k-points) on 4 vCPUs (AMD EPYC), summing to 36 s.", "Together these used 17 vCPU-minutes."]}}